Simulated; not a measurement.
{"material": "amorphous SiO₂/largely crystalline HfO₂ with an oxide layer of 50% Sr and 50% Ti", "family": "dipole layers between amorphous silica and largely crystalline hafnia", "design": {"dopant": "Sr", "codopant": "Ti", "share": 50}, "added_cations_1e14_per_cm2": {"Sr": 3.63, "Ti": 3.63}, "method": "Learned potentials made this structure. NEP89 quenched the two films, and PET-MAD relaxed them, and then, with every mass set to 25 u, melted the middle of the stack at 5000 K, held it at 3200 K for 4.5 ps, cooled it to 1400 K in 9 ps and then to 100 K, and relaxed it. r²SCAN at 500 eV (PAW, Γ point, dipole correction) then relaxed it for up to 12 steps, towards 0.12 eV/Å. Atoms tagged 0 stayed where the potentials put them, and those tagged 2 moved as one body. The undoped stacks' and crystalline oxides' values were calculated beforehand in the DFT code, with the same PAW files. A threshold shift is the vacuum step of a blank, which is the same stack with a layer of HfO₂, less this stack's.", "check_against_measurements": "This method missed its check: for six elements, differences between mean shifts were 0.32 V off, where 0.25 was allowed and predicting no change gives 0.44. That supports a large change's direction, and not its size. The other quantities are unchecked. Measured with Sr alone, in other stacks: the most negative of five caps of unknown dose (Kirsch et al., Applied Physics Letters, 2008), whose shifts were 0.25 to 0.6 V in size (Sivasubramani et al., VLSI Symposium 2007). Measured with Ti alone, in other stacks: about +0.25 V for 1 nm of its oxide (Maeng et al., Applied Physics Letters 96, 082905, 2010).", "limits": "There is no silicon channel, gate metal or fixed charge, and the layer was put at the interface by hand. The potentials have no explicit long-range electrostatics. PET-MAD's energies favour large dipoles more than r²SCAN's do, so it probably exaggerates differences between layers. The slab's free faces can set its gap. The melt's height is fixed by an assumed volume for each oxide, which the added thickness mostly repeats.", "note": "This is one small glass. Its step scatters from glass to glass by 0.6 to 1.2 V, depending on the layer, so only the mean of many is a prediction. A state's shares are as the DFT code divides it among the atoms, and another division would give other shares.", "zero_of_the_shifts": "The blank only adds HfO₂ to HfO₂, which should shift nothing, yet its vacuum step lies 0.26 ± 0.05 V from that of the stack with no layer, for an unknown cause. So the zero of these shifts is unsure by about that much, and those from the blank were mostly more negative than the measured ones.", "threshold_shift_of_all_cells_V": {"mean": -0.597, "standard_error": 0.075, "cells": 128, "mean_from_the_stack_with_no_layer": -0.332}, "r2SCAN": {"vacuum_step_hafnia_less_silica_eV": -1.035, "slab_gap_eV": 3.174, "highest_filled_state_shares": {"O": 0.94, "Si": 0.0, "Hf": 0.04, "Ti": 0.01, "Sr": 0.01}, "lowest_empty_state_shares": {"O": 0.2, "Si": 0.0, "Hf": 0.03, "Ti": 0.77, "Sr": 0.0}, "threshold_shift_V": -0.661, "largest_force_left_eV_per_angstrom": 1.097, "dopants": {"Sr": {"effective_coordination_number": 5.78, "oxygen_bond_angstrom": 2.564, "share_of_its_oxygens_on_Si": 0.3, "share_of_its_oxygens_on_Hf": 0.65}, "Ti": {"effective_coordination_number": 4.38, "oxygen_bond_angstrom": 1.863, "share_of_its_oxygens_on_Si": 0.25, "share_of_its_oxygens_on_Hf": 0.56}}, "Si_O_Si_bridges": 45, "oxygens_on_one_Si": 6, "O_O_bonds": 0}, "structure_from_the_learned_potentials": {"cell_angstrom": [10.5, 10.5, 29.0], "elements": "O O O O O Si Si O O O O O O O Si O O Si O O O Si Si Si Si O O Si O O O Si O Si O O O O O O O Si O O O Si O Si O O Si Si O O Si O Si O O Si Si O O O Si O Si O O Si O Si O O O O Hf Hf O Hf Hf O O O O O O O O Hf O O Hf Hf O Hf O Hf Hf O O O Hf O Hf Hf O Hf O Hf O O O O Hf O Hf Hf O Hf O Hf O Hf O O O O O O O O O O O O O O O Hf Hf Hf O O O O O O O O O Ti O Sr Ti O O Sr Ti Ti O Sr O Sr", "tags": "00010000110000011110000101110100111110010010011010111110110100111001111021121221221111122221212221111121122211212212122211121112221211222121211211111111111111111111", "positions_angstrom": [[8.595, 2.858, 5.185], [7.49, 2.323, 7.495], [4.572, 2.184, 7.779], [4.226, 6.545, 11.961], [8.938, 7.068, 8.436], [7.246, 3.088, 6.086], [4.482, 1.883, 6.19], [7.182, 4.684, 6.368], [7.915, 5.723, 10.675], [4.731, 0.158, 9.466], [0.291, 10.341, 7.849], [3.583, 8.041, 5.733], [9.866, 8.601, 6.143], [5.073, 6.066, 6.297], [10.054, 2.414, 5.787], [10.002, 4.509, 11.663], [2.117, 4.814, 12.017], [4.783, 1.775, 9.316], [3.604, 2.359, 10.239], [5.875, 2.416, 5.506], [7.478, 7.368, 6.334], [3.532, 6.531, 6.337], [8.811, 2.454, 8.417], [4.134, 8.147, 11.888], [6.568, 6.095, 6.871], [8.846, 3.788, 9.31], [2.146, 0.267, 9.998], [5.42, 3.352, 13.391], [2.935, 6.519, 7.857], [3.543, 5.051, 9.864], [10.207, 0.818, 5.449], [3.209, 9.513, 6.32], [4.62, 4.062, 12.197], [9.828, 9.649, 11.899], [9.262, 8.482, 17.716], [1.114, 2.791, 10.567], [8.971, 1.152, 9.324], [2.65, 5.409, 5.523], [6.499, 6.269, 8.492], [6.162, 2.296, 9.981], [4.184, 0.282, 5.945], [2.167, 3.931, 6.064], [1.006, 5.378, 9.689], [8.343, 9.506, 7.962], [10.048, 2.59, 7.397], [7.67, 6.807, 9.48], [2.408, 1.406, 12.44], [9.527, 10.202, 8.859], [0.555, 8.897, 12.684], [0.786, 3.398, 5.361], [3.64, 5.118, 11.485], [2.271, 1.66, 10.881], [9.877, 9.412, 10.234], [3.575, 8.536, 10.417], [0.95, 4.358, 10.972], [2.064, 4.099, 7.698], [3.342, 9.803, 9.44], [0.156, 8.753, 15.356], [1.741, 9.798, 5.725], [8.625, 4.27, 10.826], [8.673, 8.107, 7.167], [3.147, 9.31, 7.923], [9.762, 0.672, 12.262], [5.617, 8.845, 12.19], [7.078, 9.119, 11.477], [3.262, 2.797, 5.659], [2.335, 5.307, 8.769], [7.111, 8.165, 10.168], [7.102, 0.227, 11.206], [6.902, 1.817, 11.343], [8.412, 8.819, 12.345], [0.245, 10.005, 6.259], [3.877, 2.737, 23.749], [3.004, 4.701, 17.732], [5.742, 4.153, 16.949], [1.436, 2.736, 23.809], [8.192, 1.282, 19.825], [2.585, 4.486, 23.384], [9.085, 7.985, 21.795], [9.933, 10.117, 16.699], [10.496, 6.235, 22.285], [9.126, 9.741, 23.745], [5.169, 5.584, 19.652], [1.88, 3.014, 15.701], [9.714, 3.84, 15.348], [0.04, 6.746, 19.973], [10.163, 2.516, 20.253], [9.125, 2.74, 23.747], [6.684, 2.738, 23.802], [2.584, 0.985, 23.382], [6.365, 0.988, 21.984], [2.535, 6.133, 20.192], [7.831, 4.487, 23.376], [3.528, 4.483, 19.725], [1.435, 9.734, 23.808], [10.498, 2.737, 22.279], [9.088, 0.994, 21.791], [6.177, 9.58, 18.591], [0.886, 0.96, 19.328], [4.769, 9.513, 17.15], [0.151, 3.65, 18.098], [7.828, 9.731, 19.979], [2.584, 7.984, 23.385], [6.476, 4.39, 14.062], [1.794, 7.889, 19.907], [5.246, 6.238, 22.275], [6.36, 4.488, 21.985], [7.832, 7.987, 23.377], [0.977, 5.916, 16.156], [4.025, 1.187, 19.539], [3.837, 0.988, 21.797], [2.368, 7.775, 17.969], [6.684, 6.238, 23.8], [3.878, 9.74, 23.754], [8.792, 7.971, 19.625], [3.836, 7.992, 21.798], [2.836, 9.611, 17.007], [7.834, 0.988, 23.374], [1.113, 0.987, 21.993], [10.5, 9.735, 22.278], [8.542, 5.116, 17.657], [9.338, 4.42, 19.484], [2.369, 2.356, 19.681], [5.247, 2.737, 22.276], [0.209, 9.577, 20.167], [4.929, 2.84, 20.164], [7.788, 3.23, 19.349], [1.111, 4.488, 21.998], [1.437, 6.235, 23.815], [3.88, 6.238, 23.751], [2.3, 10.399, 15.045], [6.685, 9.738, 23.803], [5.057, 9.938, 20.136], [1.177, 0.355, 17.375], [9.082, 4.494, 21.792], [3.833, 4.492, 21.795], [9.126, 6.237, 23.756], [3.895, 5.485, 15.472], [1.113, 7.982, 21.996], [6.734, 5.761, 18.391], [5.246, 9.738, 22.279], [3.695, 3.206, 16.45], [6.89, 7.73, 18.586], [6.362, 7.989, 21.986], [5.995, 1.958, 12.721], [9.086, 0.875, 15.563], [6.647, 6.549, 16.262], [3.226, 8.741, 13.058], [4.562, 2.747, 14.639], [3.868, 1.575, 17.516], [2.745, 7.965, 15.566], [5.706, 5.287, 15.514], [2.582, 10.085, 19.266], [4.208, 0.406, 13.626], [0.561, 4.07, 16.423], [7.936, 3.04, 11.626], [9.474, 0.878, 18.402], [0.246, 1.984, 13.847], [2.62, 6.431, 16.563], [1.626, 8.926, 14.207], [8.047, 6.052, 19.942], [9.15, 6.774, 15.864], [6.714, 0.977, 18.383], [7.936, 2.668, 16.733]]}, "structure_after_r2SCAN": {"cell_angstrom": [10.5, 10.5, 29.0], "elements": "O O O O O Si Si O O O O O O O Si O O Si O O O Si Si Si Si O O Si O O O Si O Si O O O O O O O Si O O O Si O Si O O Si Si O O Si O Si O O Si Si O O O Si O Si O O Si O Si O O O O Hf Hf O Hf Hf O O O O O O O O Hf O O Hf Hf O Hf O Hf Hf O O O Hf O Hf Hf O Hf O Hf O O O O Hf O Hf Hf O Hf O Hf O Hf O O O O O O O O O O O O O O O Hf Hf Hf O O O O O O O O O Ti O Sr Ti O O Sr Ti Ti O Sr O Sr", "tags": "00010000110000011110000101110100111110010010011010111110110100111001111021121221221111122221212221111121122211212212122211121112221211222121211211111111111111111111", "positions_angstrom": [[8.595, 2.858, 5.185], [7.49, 2.323, 7.495], [4.572, 2.184, 7.779], [4.058, 6.651, 12.095], [8.938, 7.068, 8.436], [7.246, 3.088, 6.086], [4.482, 1.883, 6.19], [7.182, 4.684, 6.368], [7.888, 5.723, 10.675], [4.724, 0.177, 9.493], [0.291, 10.341, 7.849], [3.583, 8.041, 5.733], [9.866, 8.601, 6.143], [5.073, 6.066, 6.297], [10.054, 2.414, 5.787], [9.962, 4.506, 11.656], [2.053, 4.835, 12.009], [4.763, 1.789, 9.311], [3.544, 2.44, 10.115], [5.875, 2.416, 5.506], [7.478, 7.368, 6.334], [3.532, 6.531, 6.337], [8.811, 2.454, 8.417], [4.01, 8.26, 11.877], [6.568, 6.095, 6.871], [8.809, 3.782, 9.316], [2.161, 0.273, 10.028], [5.271, 3.407, 13.307], [2.935, 6.519, 7.857], [3.522, 5.168, 9.885], [10.207, 0.818, 5.449], [3.209, 9.513, 6.32], [4.591, 4.154, 12.073], [9.867, 9.172, 11.86], [8.628, 8.814, 17.273], [1.046, 2.752, 10.649], [9.002, 1.156, 9.342], [2.65, 5.409, 5.523], [6.499, 6.269, 8.492], [6.145, 2.29, 9.987], [4.184, 0.282, 5.945], [2.167, 3.931, 6.064], [0.976, 5.332, 9.656], [8.343, 9.506, 7.962], [10.048, 2.59, 7.397], [7.657, 6.82, 9.481], [2.569, 1.54, 12.426], [9.527, 10.202, 8.859], [0.387, 8.069, 12.463], [0.786, 3.398, 5.361], [3.557, 5.229, 11.503], [2.314, 1.69, 10.884], [9.824, 9.366, 10.214], [3.599, 8.491, 10.326], [0.911, 4.353, 10.963], [2.064, 4.099, 7.698], [3.341, 9.809, 9.439], [-0.251, 9.112, 15.04], [1.741, 9.798, 5.725], [8.584, 4.261, 10.834], [8.673, 8.107, 7.167], [3.147, 9.31, 7.923], [10.394, -0.013, 12.658], [5.551, 8.86, 12.182], [7.008, 9.122, 11.475], [3.262, 2.797, 5.659], [2.335, 5.307, 8.769], [7.081, 8.189, 10.144], [7.159, 0.246, 11.294], [6.825, 1.823, 11.376], [8.33, 8.708, 12.331], [0.245, 10.005, 6.259], [3.204, 3.103, 23.327], [2.424, 5.069, 17.331], [5.181, 4.615, 16.655], [0.762, 3.102, 23.387], [7.556, 1.682, 19.368], [1.912, 4.851, 22.962], [8.412, 8.351, 21.373], [9.297, 10.44, 16.297], [9.823, 6.601, 21.863], [8.453, 10.106, 23.323], [4.538, 6.002, 19.264], [1.474, 3.335, 15.331], [9.329, 3.939, 14.939], [-0.615, 7.094, 19.558], [9.489, 2.872, 19.818], [8.452, 3.106, 23.325], [6.011, 3.103, 23.38], [1.911, 1.351, 22.96], [5.692, 1.354, 21.562], [1.885, 6.489, 19.808], [7.158, 4.853, 22.954], [2.92, 4.879, 19.323], [0.762, 10.1, 23.386], [9.825, 3.103, 21.857], [8.414, 1.36, 21.369], [5.549, 9.98, 18.145], [0.23, 1.319, 18.892], [4.154, 9.922, 16.66], [-0.405, 4.06, 17.702], [7.18, 10.122, 19.536], [1.911, 8.35, 22.963], [6.28, 4.47, 14.013], [1.136, 8.229, 19.491], [4.573, 6.604, 21.853], [5.687, 4.854, 21.563], [7.158, 8.352, 22.955], [0.44, 6.219, 15.684], [3.352, 1.552, 19.172], [3.164, 1.354, 21.375], [1.739, 8.063, 17.561], [6.011, 6.604, 23.378], [3.204, 10.106, 23.332], [8.145, 8.358, 19.201], [3.163, 8.357, 21.376], [2.19, 9.936, 16.644], [7.161, 1.354, 22.952], [0.44, 1.352, 21.571], [9.827, 10.101, 21.856], [7.953, 5.518, 17.216], [8.728, 4.809, 19.042], [1.693, 2.698, 19.273], [4.574, 3.103, 21.854], [-0.471, 9.928, 19.733], [4.278, 3.212, 19.75], [7.164, 3.634, 18.89], [0.438, 4.854, 21.576], [0.764, 6.601, 23.393], [3.207, 6.604, 23.329], [1.859, 10.708, 14.74], [6.012, 10.104, 23.381], [4.416, 10.308, 19.69], [0.547, 0.745, 16.932], [8.409, 4.859, 21.37], [3.16, 4.857, 21.373], [8.453, 6.602, 23.334], [3.383, 5.756, 15.063], [0.44, 8.348, 21.574], [6.126, 6.14, 17.986], [4.573, 10.104, 21.857], [3.245, 3.567, 16.131], [6.245, 8.119, 18.146], [5.689, 8.354, 21.564], [5.866, 1.999, 12.697], [8.322, 1.046, 15.125], [6.073, 6.959, 15.791], [3.031, 9.05, 12.846], [4.325, 2.9, 14.512], [3.298, 1.939, 17.174], [2.271, 8.264, 15.187], [5.213, 5.626, 15.116], [1.922, 10.418, 18.844], [4.138, 0.408, 13.939], [0.1, 4.371, 16.025], [7.942, 2.987, 11.633], [8.847, 1.259, 17.947], [0.278, 2.067, 13.621], [2.073, 6.73, 16.148], [1.191, 9.174, 13.827], [7.413, 6.427, 19.518], [8.642, 7.125, 15.397], [6.125, 1.357, 17.908], [7.393, 3.046, 16.23]]}, "run_times": ["melt and quench of 2 cells with the learned potential PET-MAD, 64 runs (164 atoms): 2,207 to 5,026 s each on 4 vCPUs (AMD EPYC, Intel Xeon).", "r²SCAN relaxation, 128 runs (164 atoms): 118 to 1,129 s each on 16 vCPUs (AMD EPYC, Intel Xeon).", "HSE06 single point, 4 runs (164 atoms): 443 to 894 s each on 16 vCPUs (AMD EPYC, Intel Xeon)."]}